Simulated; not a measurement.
{"formula": "CuCr4S8", "space_group": "F-43m", "property": "relaxed structure and formation energy", "method": {"name": "r²SCAN", "program": "dft", "known_error": "On magnetic metals in our tests, it missed measured formation enthalpies by 0.08 eV per atom and volumes by 2% on average. Its competing phases and elements may have used any of our builds. Put on one zero, their energies agreed within 0.13 meV per atom in nine of ten, but about one magnetic run in fifty ended in another state."}, "notes": ["A learned potential took the relaxation's first steps, and DFT finished it. No distortion of lower symmetry was looked for, except any that an order of spins or orbitals brings, so the crystal may be unstable against one.", "The hull is built from a list of measured and predicted phases of these elements, in the same method. Most of those were relaxed by a learned potential and then loosely by DFT, which in a few left the potential's cell as it was.", "In our tests the cohesive energies of 22 transition metals missed by 0.4 eV per atom on average, and a compound carries its elements' errors in proportion.", "The states at the Fermi level are averaged over about 0.1 eV.", "A label such as S1 counts that element's sites, in the structure's order.", "The formation energy is relative to fcc Cu, antiferromagnetic bcc Cr and orthorhombic S₈.", "Our list of phases has no other structure of this formula, so none was compared.", "Without a U, r²SCAN can turn an insulating sulfide or selenide with moments into a metal, as r²SCAN did GaV₄S₈ in our tests, though most such metals had no gap in HSE06 either.", "r²SCAN can give a metal moments that are too large, or that the real one lacks, and can choose the wrong order."], "structure": {"cell": {"a": 9.702}, "sites": [["Cu", "4a", 0, 0, 0], ["Cr", "16e", 0.3816, 0.3816, 0.3816], ["S", "16e", 0.133, 0.133, 0.133], ["S", "16e", 0.6222, 0.6222, 0.6222]], "relaxed_in": "r²SCAN", "before_relaxation": {"source": "a calculated one from the Alexandria database", "space_group": "F-43m", "cell": {"a": 9.358}, "sites": [["Cu", "4a", 0, 0, 0], ["Cr", "16e", 0.3957, 0.3957, 0.3957], ["S", "16e", 0.1376, 0.1376, 0.1376], ["S", "16e", 0.6307, 0.6307, 0.6307]]}}, "values": {"formation_energy_eV_per_atom": -0.826, "energy_above_hull_meV_per_atom": 55, "cohesive_energy_eV_per_atom": 4.02, "band_gap_eV": 0.0, "states_at_fermi_level_per_eV_per_atom": 0.39, "unenhanced_sommerfeld_coefficient_mJ_per_K2_per_mol_of_atoms": 0.92, "density_g_per_cm3": 3.84, "volume_Å3_per_atom": 17.56, "magnetic_order": "ferromagnetic", "kind_of_order_is_decided_in_this_method": true, "net_moment_μB_per_formula_unit": 9.35, "dimensions_of_bonding": 3, "is_polar": false, "nearest_neighbours_Å": {"Cu–S": 2.24, "Cr–S": 2.33}, "neighbours": {"Cu": "4 S at 2.24 Å [CuS₄ tetrahedron]", "Cr": "6 S (3 at 2.33 and 3 at 2.42 Å) [CrS₆ octahedron, angles 83 to 92°]", "S1": "1 Cu at 2.24 Å and 3 Cr at 2.42 Å", "S2": "3 Cr at 2.33 Å"}, "shortest_distances_of_other_pairs_Å": {"Cr–Cr": 3.25}, "lowest_mixture_of_other_formulas": [{"formula": "CuCr2S4", "space_group": "Fd-3m", "share_of_atoms": 0.538, "formation_energy_eV_per_atom": -0.89, "structure_is_from": "the Materials Project"}, {"formula": "Cr2S3", "space_group": "R-3", "share_of_atoms": 0.385, "formation_energy_eV_per_atom": -1.044, "structure_is_from": "the Materials Project"}, {"formula": "S", "share_of_atoms": 0.077}], "energy_above_that_mixture_meV_per_atom": 55}, "notes_on_the_results": {"notes": ["Through its 4 S, Cu shares corners with 12 Cr. Through its 6 S, Cr shares edges with 6 Cr, and corners with 3 Cu."]}, "run_times": {"relaxation_and_ground_state": ["The learned potential PET-OMat, first guess at the structure, which DFT may not use (13 atoms): 12 s on 4 vCPUs (AMD EPYC).", "r²SCAN single point, 9 runs (13 atoms): from 9 s (6×6×6 k-mesh, light settings) to 29 s (6×6×6 k-mesh, spin-polarised, light settings) on 4 vCPUs, summing to 2.8 min.", "r²SCAN single point, 15 runs (spin-polarised): from 10 s (13 atoms, 6×6×6 k-mesh, light settings) to 28 s (26 atoms, 108 k-points, light settings) on 16 vCPUs, summing to 4.6 min.", "r²SCAN relaxation, 8 runs (spin-polarised): from 14 s (13 atoms, 6×6×6 k-mesh, 7 steps) to 75 s (26 atoms, 96 k-points, 8 steps) on 16 vCPUs, summing to 5.0 min.", "r²SCAN single point with band energies (13 atoms, 7×7×7 k-mesh, bands at 45 k-points, spin-polarised): 14 s on 16 vCPUs (AMD EPYC).", "r²SCAN single point with band energies (13 atoms, 7×7×7 k-mesh, bands at 2 k-points, spin-polarised): 15 s on 4 vCPUs (AMD EPYC).", "Together these used 2.8 vCPU-hours."]}}